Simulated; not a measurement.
{"formula": "CaRh3Si2", "space_group": "P6/mmm", "property": "Bader charges", "method": {"name": "r²SCAN, with Bader's analysis of the density", "program": "our DFT code", "known_error": "In our tests on over 100 crystals, our DFT code's and VASP's mean charges of an element differed by 0.01 e in the median, and by about 0.3 e at most, in perchlorates, where our DFT code's match a calculation with all the electrons."}, "notes": ["A Bader charge is not an oxidation state: in a salt it's usually smaller, and in an alloy it also counts how the atoms share the space.", "Our own script averages the atoms' charges, and gives any maximum of the density on a bond between two like atoms of a non-metal or metalloid to those atoms.", "Electrons between the atoms, as in an electride, count as an atom's unless the density has a maximum there."], "values": {"mean_charges_e": {"Ca": 1.45, "Rh": -0.92, "Si": 0.66}, "mean_basin_volumes_Å3": {"Ca": 13.3, "Rh": 19.8, "Si": 11.9}}, "structure": {"cell": {"a": 5.599, "c": 3.555}, "sites": [["Ca", "1a", 0, 0, 0], ["Rh", "3g", 0.5, 0, 0.5], ["Si", "2c", "1/3", "2/3", 0]], "relaxed_in": "r²SCAN", "starting_structure": "a calculated one from the Open Quantum Materials Database"}, "ground_state": {"method": "r²SCAN", "program": "our DFT code", "energy_above_hull_meV_per_atom": 36, "magnetic_order": "none"}, "notes_on_the_results": {"notes": ["The remaining notes are on the crystal's structure and ground state.", "The crystal lies 36 meV per atom above another structure of this formula, one from our own calculations in space group Imma."]}, "run_times": {"this_property": ["Our DFT code, r²SCAN single point with Bader charges (6 atoms, 1,134 k-points): 22 s on 4 vCPUs (AMD EPYC)."]}}